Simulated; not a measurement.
{"formula": "C2H9B3Cl2N4", "space_group": "P-1", "property": "band gap", "method": {"name": "HSE06, without phonons or spin–orbit coupling, but for the values that name the coupling", "program": "dft", "known_error": "In our tests on crystals of molecules or rare-gas atoms, HSE06's gap was 2 to 4.6 eV narrower than our G₀W₀'s and 3.8 narrower than one measured band gap, though 0.3 above one edge of absorption."}, "notes": ["Coordinates of k are in the reciprocal axes of the conventional cell."], "values": {"band_gap_eV": 5.42, "gap_type": "indirect", "valence_top_at": "zone-boundary point k = (0, 0.5, 0)", "conduction_bottom_at": "Γ", "least_direct_gap_eV": 5.5, "least_direct_gap_at": "zone-boundary point k = (0, 0.5, 0)", "band_gap_with_spin_orbit_eV": 5.42}, "structure": {"cell": {"a": 7.799, "b": 7.863, "c": 14.803, "alpha": 72.89, "beta": 76.83, "gamma": 91.53}, "sites": [["C", "2i", 0.0685, 0.2522, 0.1079], ["C", "2i", 0.1433, 0.3068, 0.935], ["C", "2i", 0.1328, 0.561, 0.5529], ["C", "2i", 0.1472, 0.6022, 0.7048], ["H", "2i", 0.0071, 0.3106, 0.9266], ["H", "2i", 0.0272, 0.6485, 0.5411], ["H", "2i", 0.0727, 0.7365, 0.8886], ["H", "2i", 0.0379, 0.6873, 0.7057], ["H", "2i", 0.079, 0.1647, 0.1781], ["H", "2i", 0.0692, 0.426, 0.5944], ["H", "2i", 0.114, 0.0298, 0.5595], ["H", "2i", 0.1313, 0.3851, 0.0981], ["H", "2i", 0.0897, 0.4636, 0.7419], ["H", "2i", 0.1872, 0.9409, 0.1959], ["H", "2i", 0.1932, 0.4428, 0.9279], ["H", "2i", 0.2084, 0.557, 0.4821], ["H", "2i", 0.2241, 0.2701, 0.8746], ["H", "2i", 0.2323, 0.6368, 0.7471], ["H", "2i", 0.2957, 0.0292, 0.891], ["H", "2i", 0.4453, 0.5734, 0.0739], ["H", "2i", 0.4384, 0.7001, 0.4168], ["H", "2i", 0.4628, 0.7737, 0.6862], ["B", "2i", 0.2233, 0.0209, 0.0411], ["B", "2i", 0.315, 0.7444, 0.1476], ["B", "2i", 0.3159, 0.1207, 0.4282], ["B", "2i", 0.3303, 0.1628, 0.5839], ["B", "2i", 0.3792, 0.7971, 0.9709], ["B", "2i", 0.4142, 0.7127, 0.562], ["N", "2i", 0.1507, 0.1862, 0.0287], ["N", "2i", 0.2326, 0.9037, 0.1359], ["N", "2i", 0.2352, 0.0972, 0.5277], ["N", "2i", 0.2436, 0.6211, 0.6059], ["N", "2i", 0.2983, 0.9569, 0.9593], ["N", "2i", 0.3859, 0.6877, 0.0649], ["N", "2i", 0.4848, 0.2137, 0.3846], ["N", "2i", 0.4985, 0.2579, 0.5401], ["Cl", "2i", 0.1988, 0.0281, 0.359], ["Cl", "2i", 0.2308, 0.1204, 0.7115], ["Cl", "2i", 0.3335, 0.6089, 0.265], ["Cl", "2i", 0.4749, 0.7285, 0.8662]], "relaxed_in": "r²SCAN+rVV10", "starting_structure": "a measured one from the Crystallography Open Database"}, "ground_state": {"method": "r²SCAN+rVV10", "program": "dft", "energy_above_hull_meV_per_atom": 137, "band_gap_eV": 4.47, "magnetic_order": "none"}, "notes_on_the_results": {"notes": ["Spin–orbit coupling doesn't change the gap in r²SCAN on this structure, and so is taken not to change HSE06's.", "The remaining notes are on the crystal's structure and ground state.", "Its volume ends 7% smaller than in the measured structure from which it began. The calculation leaves out thermal and zero-point expansion."]}, "run_times": {"this_property": ["HSE06 single point with band energies (80 atoms, 9 k-points, bands at 8 k-points): 60 s on 32 vCPUs (Intel Xeon).", "r²SCAN single point, 2 runs (80 atoms): 16 s (18 k-points) and 24 s (48 k-points) on 16 vCPUs (Intel Xeon).", "r²SCAN single point with band energies, 3 runs (80 atoms, 18 k-points): from 25 s (bands at 15 k-points) to 88 s (bands at 94 k-points) on 16 vCPUs (Intel Xeon), summing to 2.6 min.", "r²SCAN+SOC single point with band energies (80 atoms, 18 k-points, with a search for the band edges over many further k-points): 85 s on 16 vCPUs (Intel Xeon).", "Together these used 1.8 vCPU-hours.", "Of these, the runs added for a study of the band edges with spin–orbit coupling (methods run: r²SCAN, r²SCAN+SOC) used 75 vCPU-minutes.", "A calculation may also rest on runs that weren't added for it."]}}